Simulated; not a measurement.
{"material": "amorphous B₆₁Si₂₃Y₁₆ oxide", "family": "silicate glasses and oxynitrides", "design": {"base": "B", "second": "Y", "second_percent": 16, "third": "Si", "third_percent": 23, "fourth": null, "fourth_percent": 0, "nitrogen": 0}, "nominal_atomic_percent": {"B": 23.33, "O": 61.76, "Si": 8.8, "Y": 6.12}, "method": "One cell of this glass, which learned potentials quenched from the melt and DFT then relaxed. One cell's values scatter about the glass's. Springs kept the hot anions from pairing. So fast a quench leaves more disorder than a real glass has, and the composition may really crystallise or unmix. VASP then calculated the cells in r²SCAN+rVV10 at one k-point, without spin. A learned potential proposes how the ions follow a strain or a field, and directions in which it slides are pinned. That can leave one cell's modulus a fifth too high. The moduli are Voigt's averages, an upper bound. Neighbours are counted within 1.32 times the cation's usual distance to its three nearest anions, and their means are over the cations. The mean bond length averages each kind of bond's median. The formation energy is from the elements' crystals and molecules, with no correction. The electrons' responses are plain r²SCAN's. The spectrum is of independent electrons on a finer mesh, with the empty bands raised by HSE06's shift. Tauc's line is fitted where α is 30,000 to 200,000 per cm, and no gap is given where it ends well below the cells' lowest transitions. The index is at 633 nm, from ε∞ in a finite field, with that spectrum's dispersion.", "check_against_measurements": {"summary": "Against measurements on dense films and bulk glasses of oxides and oxynitrides, this method's mean error, and its root-mean-square error in a change, were: density 1% low and 5% (45 cases); Young's modulus 18% low and 21% (29 cases); index 1% high and 3% (34 cases); dielectric constant κ 3% low and 37% (76 cases); Tauc gap 13% low and 23% (31 cases, and 1 with no value). Over amorphous materials of all sorts, they were 1% high and 2% for 50 bond lengths, and 1% high and 13% for 53 coordination numbers. No formation energy or thermal conductivity was compared.", "properties": {"density": {"bar": "met", "least_change_taken_as_resolved": "12%"}, "Young's modulus": {"bar": "missed, with an error in a change of 21% (23% among films), against a bar of 11% and 64% for predicting no change", "least_change_taken_as_resolved": "26%"}, "refractive index": {"bar": "missed, with an error in a change of 4.1% among films, against a bar of 3.5% and 19% for predicting no change", "least_change_taken_as_resolved": "7%"}, "dielectric constant κ": {"bar": "missed, with an error in a change of 37% (45% among films), against a bar of 15% and 90% for predicting no change", "least_change_taken_as_resolved": "57%"}, "Tauc gap": {"bar": "missed, with an error in a change of 23%, against a bar of 9% and 39% for predicting no change", "least_change_taken_as_resolved": "26%"}, "mean bond length": {"bar": "missed, with an error in a change of 2.7% among films, against a bar of 2% and 22% for predicting no change", "least_change_taken_as_resolved": "4%"}, "mean coordination number": {"bar": "missed, with an error in a change of 13% (15% among films), against a bar of 10% and 69% for predicting no change", "least_change_taken_as_resolved": "17%"}}}, "atoms_in_the_cell": {"B": 24, "O": 63, "Si": 9, "Y": 6}, "density_g_per_cm3": 2.405, "youngs_modulus_gpa": 36.604, "mean_coordination": 3.769, "mean_bond_length_angstrom": 1.686, "formation_energy_ev_per_atom": -2.828, "bulk_modulus_gpa": 24.494, "shear_modulus_gpa": 14.631, "failures": [], "structure_from_the_learned_potential": {"cubic_cell_side_angstrom": 11.189, "positions_angstrom": {"B": [[2.275, 6.156, 2.845], [7.039, 7.319, 4.267], [11.181, 10.201, 9.307], [6.581, 1.145, 0.438], [8.255, 5.719, 0.176], [9.03, 5.802, 8.193], [1.547, 1.445, 3.901], [8.763, 0.342, 3.963], [1.93, 6.937, 7.548], [9.513, 1.51, 5.992], [6.662, 8.517, 9.818], [3.254, 3.051, 10.861], [9.937, 3.8, 5.542], [5.554, 7.555, 7.804], [2.416, 4.535, 6.921], [0.41, 7.877, 2.886], [8.039, 4.966, 4.232], [2.176, 8.013, 9.575], [8.354, 1.357, 10.103], [7.087, 1.465, 2.639], [10.503, 0.564, 11.101], [6.112, 3.039, 4.356], [8.77, 10.525, 6.793], [3.61, 5.205, 0.863]], "O": [[5.252, 10.415, 5.19], [2.959, 3.985, 0.699], [7.681, 6.248, 4.887], [0.282, 11.18, 10.225], [2.096, 5.346, 3.912], [9.761, 4.655, 8.374], [8.801, 5.029, 3.082], [7.863, 8.664, 9.251], [1.323, 2.805, 3.528], [1.63, 7.307, 2.606], [2.838, 10.61, 7.004], [5.359, 2.965, 5.487], [1.889, 5.808, 6.832], [0.093, 4.774, 2.091], [10.966, 4.487, 4.962], [6.705, 4.257, 4.081], [0.449, 0.654, 3.698], [9.734, 6.983, 8.273], [3.899, 1.642, 7.964], [3.386, 5.942, 2.009], [3.203, 4.19, 7.963], [5.183, 6.334, 7.392], [7.08, 6.384, 0.168], [9.321, 9.331, 7.171], [4.496, 5.729, 0.016], [2.403, 2.041, 10.717], [5.667, 0.259, 0.903], [8.249, 4.588, 10.516], [4.359, 3.286, 10.085], [9.189, 0.445, 10.665], [7.927, 0.411, 2.903], [8.845, 1.432, 4.793], [10.814, 3.62, 10.574], [0.683, 10.369, 8.135], [7.181, 8.522, 4.904], [7.109, 1.999, 1.374], [8.804, 2.37, 9.309], [2.207, 6.87, 8.954], [5.72, 7.659, 9.226], [5.773, 8.68, 7.108], [10.451, 7.159, 2.944], [2.123, 9.121, 10.094], [9.373, 6.105, 0.816], [2.709, 1.047, 4.34], [6.299, 7.154, 3.18], [0.42, 9.229, 3.033], [10.203, 2.649, 6.262], [7.688, 5.769, 8.039], [2.137, 3.677, 5.893], [7.001, 1.224, 10.328], [0.634, 9.953, 5.516], [1.703, 8.151, 7.015], [4.364, 10.621, 10.003], [10.879, 1.159, 1.013], [9.552, 10.426, 4.163], [10.369, 9.161, 9.563], [5.799, 3.668, 8.127], [6.233, 1.912, 3.599], [8.646, 4.213, 5.406], [9.56, 0.46, 6.859], [4.26, 9.202, 1.196], [7.473, 10.62, 6.438], [6.338, 9.113, 10.993]], "Si": [[11.172, 10.347, 4.093], [6.376, 9.535, 5.847], [1.294, 4.1, 4.536], [9.29, 8.503, 8.543], [1.502, 9.763, 6.835], [10.016, 5.719, 2.274], [9.506, 3.775, 9.722], [4.336, 3.093, 8.435], [5.029, 10.133, 0.167]], "Y": [[2.633, 0.215, 9.248], [4.189, 0.907, 5.796], [6.478, 4.831, 6.356], [6.063, 5.335, 9.619], [0.732, 3.003, 1.064], [5.389, 7.404, 1.355]]}}, "structure_relaxed_by_dft": {"cubic_cell_side_angstrom": 11.234, "positions_angstrom": {"B": [[2.26, 6.172, 2.865], [7.095, 7.354, 4.282], [11.23, 10.22, 9.336], [6.606, 1.087, 0.401], [8.268, 5.763, 0.177], [9.068, 5.839, 8.244], [1.56, 1.434, 3.93], [8.802, 0.393, 4.016], [2.016, 6.979, 7.535], [9.53, 1.539, 6.065], [6.666, 8.54, 9.838], [3.235, 3.099, 10.873], [10.012, 3.825, 5.597], [5.581, 7.572, 7.807], [2.482, 4.558, 6.926], [0.364, 7.898, 2.947], [8.103, 4.982, 4.279], [2.193, 8.028, 9.622], [8.378, 1.366, 10.117], [7.132, 1.481, 2.615], [10.585, 0.585, 11.126], [6.175, 3.018, 4.388], [8.766, 10.586, 6.838], [3.588, 5.265, 0.833]], "O": [[5.261, 10.436, 5.188], [2.918, 4.054, 0.642], [7.715, 6.27, 4.903], [0.288, 11.233, 10.217], [2.155, 5.302, 3.898], [9.811, 4.703, 8.463], [8.869, 5.009, 3.124], [7.871, 8.695, 9.278], [1.315, 2.797, 3.546], [1.596, 7.33, 2.738], [2.847, 10.68, 7.035], [5.444, 2.915, 5.536], [1.982, 5.843, 6.823], [0.11, 4.82, 2.089], [11.053, 4.489, 5.005], [6.787, 4.24, 4.147], [0.475, 0.629, 3.718], [9.752, 7.035, 8.296], [3.937, 1.646, 8.008], [3.335, 6.014, 1.966], [3.271, 4.21, 7.968], [5.236, 6.343, 7.389], [7.107, 6.461, 0.132], [9.323, 9.392, 7.211], [4.51, 5.774, 0.007], [2.388, 2.081, 10.725], [5.667, 0.228, 0.877], [8.247, 4.626, 10.562], [4.364, 3.319, 10.116], [9.269, 0.523, 10.693], [8.003, 0.465, 2.924], [8.853, 1.475, 4.865], [10.778, 3.573, 10.659], [0.709, 10.331, 8.171], [7.22, 8.549, 4.951], [7.145, 1.957, 1.321], [8.754, 2.418, 9.325], [2.266, 6.919, 8.942], [5.733, 7.678, 9.235], [5.777, 8.709, 7.12], [10.451, 7.174, 2.964], [2.088, 9.119, 10.166], [9.378, 6.109, 0.848], [2.729, 1.075, 4.396], [6.385, 7.216, 3.164], [0.354, 9.253, 3.083], [10.253, 2.666, 6.322], [7.724, 5.782, 8.085], [2.177, 3.685, 5.915], [7.033, 1.132, 10.336], [0.619, 9.999, 5.562], [1.798, 8.187, 6.984], [4.321, 10.641, 10.041], [10.996, 1.134, 1.01], [9.589, 10.528, 4.252], [10.371, 9.218, 9.6], [5.851, 3.673, 8.178], [6.258, 1.953, 3.543], [8.728, 4.272, 5.48], [9.543, 0.489, 6.936], [4.255, 9.207, 1.187], [7.468, 10.667, 6.469], [6.321, 9.146, 11.003]], "Si": [[11.203, 10.389, 4.137], [6.387, 9.568, 5.865], [1.328, 4.092, 4.556], [9.301, 8.551, 8.575], [1.533, 9.794, 6.848], [10.05, 5.729, 2.294], [9.496, 3.791, 9.778], [4.379, 3.101, 8.467], [5.005, 10.154, 0.154]], "Y": [[2.618, 0.244, 9.269], [4.217, 0.889, 5.839], [6.544, 4.818, 6.409], [6.075, 5.356, 9.665], [0.725, 3.021, 1.075], [5.42, 7.44, 1.36]]}}, "run_times": ["melt and quench on the learned potential PET-MAD-S 1.6 (with VASP's single points, to correct its pressure), 6 runs (102 atoms): 3,159 to 7,016 s each on 4 vCPUs (AMD EPYC, Intel Xeon).", "r²SCAN+rVV10 relaxation in VASP, 6 runs (102 atoms): 254 to 556 s each on 16 vCPUs (AMD EPYC, Intel Xeon).", "r²SCAN response to a field in VASP, 4 runs (102 atoms): 812 to 1,763 s each on 16 vCPUs (AMD EPYC, Intel Xeon).", "r²SCAN+rVV10 force constants in VASP, 4 runs (102 atoms): 407 to 1,112 s each on 16 vCPUs (AMD EPYC, Intel Xeon).", "r²SCAN+rVV10 elastic constants in VASP, 6 runs (102 atoms): 696 to 916 s each on 16 vCPUs (AMD EPYC, Intel Xeon).", "HSE06 levels in VASP, 4 runs (102 atoms): 114 to 207 s each on 16 vCPUs (AMD EPYC).", "r²SCAN optical spectrum in VASP, 4 runs (102 atoms): 366 to 490 s each on 16 vCPUs (AMD EPYC)."]}